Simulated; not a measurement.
{"formula": "W2SeS3", "space_group": "P-6m2", "property": "point defect", "of": {"defect": "S vacancy", "site": ["S", "2g", 0, 0, 0.307]}, "method": {"name": "r²SCAN+rVV10 supercell at one k-point, searched from several starting structures in PBEsol, corrected for its size, and set against HSE06's band edges", "program": "VASP 6.6.1, with our DFT code for the band edges and the permittivity, and pydefect 0.10.1 for the correction", "known_error": "Seven anion vacancies' levels were 0.6 eV from measured ones on average; formation energies were 0.5 eV off for Schottky and Frenkel pairs, nearly all in halides, and a like calculation of neutral oxygen vacancies was 0.8 eV off."}, "notes": ["The remaining notes are on the crystal's structure and ground state.", "With spin–orbit coupling a gap in r²SCAN+rVV10 is usually too narrow, so it needn't be nearer the real one than the gap without."], "caution": "Some of these results are doubtful; see the notes after them.", "values": {"host_band_gap_eV": 1.43, "stable_charges": [0, -1, -2], "transition_levels": [{"charges": "0/-1", "above_valence_band_eV": 1.07, "below_conduction_band_eV": 0.35}, {"charges": "-1/-2", "above_valence_band_eV": 1.24, "below_conduction_band_eV": 0.19}], "formation_energy_with_fermi_level_at_valence_band_top_eV": {"0": 2.12, "-1": 3.19, "-2": 4.44}, "formation_energy_with_fermi_level_in_mid_gap_eV": 2.12, "growth_for_these_energies": {"favours_the_defect": "most", "chemical_potentials_from_elements_at_0_K_eV": {"S": -1.38}, "in_equilibrium_with": ["the phases into which the crystal would decompose, in its place", "elemental W", "solid WSe₂ from the Materials Project"]}, "opposite_growth": {"chemical_potentials_from_elements_at_0_K_eV": {"S": -0.45}, "in_equilibrium_with": ["the phases into which the crystal would decompose, in its place", "elemental Se", "solid WS₂ from the Materials Project"], "adds_to_formation_energy_eV": 0.92}, "unpaired_electrons": {"0": 0, "-1": 1, "-2": 0}, "capture_of_a_carrier": {"charge_before": -1, "captures": "hole", "zero_phonon_line_eV": 1.07, "relaxation_energy_eV": 0.09, "mean_phonon_energy_meV": 22, "huang_rhys_factor": 4.1, "classical_barrier_to_nonradiative_capture_eV": 2.61, "emission_peak_if_radiative_eV": 0.98, "emission_width_at_300_K_eV": 0.17}}, "structure": {"cell": {"a": 3.2, "c": 25.322}, "sites": [["W", "1a", 0, 0, 0], ["W", "1b", 0, 0, 0.5], ["W", "2h", "1/3", "2/3", 0.2457], ["Se", "2h", "1/3", "2/3", 0.4328], ["S", "2g", 0, 0, 0.1844], ["S", "2g", 0, 0, 0.307], ["S", "2h", "1/3", "2/3", 0.0613]], "relaxed_in": "r²SCAN+rVV10", "starting_structure": "a calculated one from the Alexandria database"}, "ground_state": {"method": "r²SCAN+rVV10", "program": "our DFT code", "energy_above_hull_meV_per_atom": 10, "magnetic_order": "none"}, "notes_on_the_results": {"notes": ["Charges from +2 to −2 were calculated, in a supercell of 108 atoms whose images lie 9.6 Å apart. There, at one mean-value k-point, away from Γ, VASP relaxed eleven defect structures with PBEsol, and then, with r²SCAN+rVV10, the best at each charge that the defect held. A relaxation stops, often at its first step in the second functional, once it is predicted to gain under 4 meV more in the first or 8 meV in the second, and that gain is counted. One that runs out of steps may have up to 50 meV left. The size correction (after Kumagai and Oba) uses a static permittivity taken as 5.7 to 13.7 by axis. In our DFT code's perturbation theory with r²SCAN a polar vibration is too near zero in frequency to fix the permittivity, and that vibration is taken as real and very soft. Of three sites it is on the one that is lowest at a charge of +2, by 0.01 and 0.01 eV in PBEsol. Its other charges were started only there, and on another site its levels may differ.", "Aligned by the mean electrostatic potential, HSE06's valence-band top lies 0.22 eV below r²SCAN+rVV10's, and its conduction-band bottom 0.11 eV above r²SCAN+rVV10's, whose gap is 1.09 eV with the supercell's settings. These values leave out spin–orbit coupling, which narrows the ground state's gap by 0.18 eV. Unless it is said below, a deep level stays put while those edges move, so its depth changes by that edge's shift.", "At a charge of −2 the electron has a wide orbital made of the band's own states, so that electron's energy is counted from the conduction-band bottom, and moves with it from r²SCAN to HSE06.", "At a charge of 0, its 3 nearest W (at first 2.41 Å away) move about 0.05 Å inwards. At a charge of −1, with one unpaired electron and 78% of the atoms' spin on two W, its 3 nearest W (at first 2.41 Å away) move about 0.05 Å inwards. At a charge of −2, its 3 nearest W (at first 2.41 Å away) move about 0.05 Å inwards.", "These energies put the crystal 10 meV per atom above its competing phases of other formulas, which is within the functional's error, so it is taken as level with them, which narrows the chemical potentials' range or fixes them.", "At a charge of −1 the defect can capture a hole from the valence-band top, which frees 1.07 eV. The atoms then move, by 1.8 amu^½ Å in mass-weighted distance, and give 0.09 eV to phonons, so the emission peaks at 0.98 eV. By the forces that set off that motion, the phonons' mean energy is 22 meV, and so the Huang–Rhys factor is 4.1. That makes the band 0.11 eV wide at half its height in the cold, and 0.17 eV at 300 K. The two states' parabolas cross 2.6 eV up, which is the classical barrier to capture without light. Any error in HSE06's gap passes into these energies. Stiff modes rule the phonons' mean energy, so the Huang–Rhys factor is a lower bound. In our tests in GaN, this method's emission peaks were 0.15 to 0.9 eV too low.", "That near the conduction-band bottom, and at so high a charge, (−1/−2) may not lie in the gap at all, given the error of the correction for the cell's size.", "The charge −1 is stable by only 0.08 eV, which is within this method's error, so it may not be stable at all.", "The remaining notes are on the crystal's structure and ground state.", "The crystal's relaxation began in space group P3m1 with 12 atoms in the primitive cell, and ended within 0.03 Å of the higher symmetry of space group P-6m2.", "At its size, the gap in r²SCAN+rVV10 is typically 20 to 40% too narrow, by our tests, and can be under half the real one."]}, "run_times": {"this_property": ["Our DFT code, r²SCAN single point, 2 runs (12 atoms): 8 s (49 k-points) and 22 s (288 k-points) on 4 vCPUs (AMD EPYC).", "Our DFT code, r²SCAN single point with band energies, 3 runs (12 atoms): from 9 s (49 k-points, bands at 6 k-points) to 18 s (49 k-points, bands at 53 k-points) on 4 vCPUs (AMD EPYC), summing to 43 s.", "Our DFT code, HSE06 single point with band energies (12 atoms, 162 k-points, bands at 1 k-point): 2.2 min on 16 vCPUs (AMD EPYC).", "Our DFT code, r²SCAN DFPT Γ-point phonons, permittivity and Born charges with their ground state (12 atoms, 200 k-points, further k-points of its own for the field's response): 80 s on 16 vCPUs (AMD EPYC).", "pydefect, finite-size charge corrections, 12 runs: 2 to 4 s each on 4 vCPUs, summing to 38 s.", "Its runs, timed or not, include those on the perfect crystal, and any on an element, but not those behind its hull of competing phases."]}}